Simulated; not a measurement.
{"what": "The least recoil energy that knocks TiF off a surface, as in sputtering and in the ion step of plasma atomic layer etching", "surface": "bare TiN(100), then modified (N replaced by 3 F: 2 in the cell, or 2.8 per nm²)", "kick": "It's given to the group TiF, led by its Ti, with ligands that it shared with its neighbours, along the outward normal. All its atoms get the same velocity, whereas a real collision usually hits one. Of a recoil of the Ti alone, only 72% would be the motion of the group as a whole, so its threshold could be quite different.", "series": "Other records change the material, its ending, the modifier, its coverage, the kicked atoms or the angle.", "method": "Born–Oppenheimer molecular dynamics in plane-wave PAW DFT, with r²SCAN in VASP, a cutoff of 400 eV and no dipole correction. It has a shifted 2×2 mesh, Gaussian smearing of 0.2 eV, whose free energy it follows, and the PAW files F, N and Ti_pv.", "search": "The kicked atoms are given one common velocity, and the rest start still, at 0 K. Velocity Verlet moves them on VASP's forces, with no thermostat and a time step that keeps each move under about 0.1 Å. As bonds stretch, the electrons are solved again from spin-polarised starts, and a lower state is taken. A trial near the threshold then goes back to about where that state became the lower. The energy that it still gains is added to the outward motion of the kicked atoms and their ligands. A trial ends once the leading atom has turned back, or has come clear, with whatever it carries, by 2.5 Å more than the covalent radii's sum and at least 4 Å, or by 0.8 Å less once it's over the whole slab and pulled by under 0.2 eV/Å. One that does neither in 1.6 ps or 700 steps, or that nears the slab's next image, counts as not leaving. One that is clear counts as leaving if it has energy to spare. That is its kinetic energy along the normal, less the binding that remains and the numerical drift of the total energy, of which a hot molecule, or one with atoms that weren't kicked, is charged only its rise's share. The binding comes from the slab and the fragment calculated apart, each neutral and as it stands. Kicks are tried until one that takes it off and one that doesn't lie within 6%. That assumes that a stronger kick never does less, which can fail where the atom runs into others or can take them with it. Where that seemed likely, a weaker kick was tried too.", "limits": "This is one site and one direction, and counts only the first flight. What leaves is taken to be neutral, and the electrons stay in their lowest state that was found. Their total spin is free to change, which a real flight may be too quick for, and would then cost more. There are no vibrations, which would spread the threshold, and no spin–orbit coupling, which would lower it for a heavy open-shell atom. It isn't the ion energy at which sputtering begins, since an ion passes on only part of its energy, and that has to be turned outwards.", "check_against_measurements": "Three thresholds in r²SCAN were checked against electron-beam damage. A threshold's largest part is the energy to free an atom, which was checked by 24 elements' cohesive energies, without zero-point or spin–orbit terms. In r²SCAN those are a mean of 0.36 eV (6%) off, and the differences between elements 0.51 eV (25%), of which 94% have the right sign. The three thresholds meet the marks that were set beforehand, and those differences miss theirs, of 20%. Neither check has a surface of this sort, so it's unchecked.", "slab": "Ti₃₂F₆N₃₀, over 71 Å². The slab was cut from the bulk crystal, with 4 atomic layers. The lowest 2 are held at the bulk's places. The modified layer is the lowest, in r²SCAN+rVV10 in our DFT code, of those that learned potentials proposed after 9,205 trial structures. A plasma leaves a layer that is less ordered, and often thicker. Its lattice is r²SCAN+rVV10's, from our DFT code. Its free atoms were relaxed in r²SCAN in VASP, to a largest force of 0.03 eV/Å.", "threshold_in_r²SCAN": {"eV": 11.3, "between_eV": [10.99, 11.57], "found": "as the middle of those two kicks, to within 2.6%", "the_Ti_leaves_just_above_it_as": "TiF", "ratio_to_the_frozen_removal_energy": 1.2}, "the_kicked_atoms": {"about": "In r²SCAN, before the kick. Bonds are judged by distance, up to 1.25 times the covalent radii's sum, but none is counted between a compound's cations, and only one for an H on a non-metal. Bader's charges scatter by about 0.1 e between like atoms.", "kicked_mass_Da": 66.9, "depth_of_the_Ti_under_the_highest_atom_Å": 2.25, "bonds_to_the_rest_Å": {"Ti–N": [1.96, 2.02, 2.06, 2.15], "F–Ti": [2.22, 2.25, 2.28]}, "bonds_within_the_group_Å": {"Ti–F": [2.27]}, "Bader_charges_e": {"the_kicked_Ti": 1.76, "the_whole_group": 0.93, "mean_of_the_atoms_that_hold_it": {"N": -1.67, "Ti": 1.81}}}, "frozen_removal_energy": {"about": "The energy to take the kicked atoms far away with every atom frozen, theirs and the slab's, as single points on the r²SCAN structure. The slab and the free atoms are each neutral, and each the lowest that a few starting spins led to. The other methods start from r²SCAN's electronic states, and only rVV10 has long-range dispersion. Nothing relaxes, so it's more than a desorption energy.", "eV": {"r²SCAN": 9.44, "r²SCAN+rVV10": 9.85, "PBEsol": 10.51, "RPBE": 8.23}, "the_methods": "agree that it costs energy", "spread_eV": 2.28, "spread_%_of_r²SCAN's": 24.1, "moments_in_r²SCAN_μB": {"free TiF": 3, "the slab that is left": 0.07}}, "trials_in_r²SCAN": [{"kick_eV": 10.99, "outcome": "the Ti turned back", "after_fs": 503, "steps_calculated": 215, "highest_rise_of_the_group's_centre_Å": 6.95, "drift_of_the_total_energy_%_of_the_kick": -0.1}, {"kick_eV": 11.57, "outcome": "TiF leaves", "after_fs": 229, "steps_calculated": 110, "highest_rise_of_the_group's_centre_Å": 6.39, "kinetic_energy_along_the_normal_eV": 1.16, "binding_that_remains_eV": 0.2, "spare_eV": 1.01, "gained_by_changes_of_spin_state_eV": 0.02, "drift_of_the_total_energy_%_of_the_kick": -0.7}, {"kick_eV": 12.19, "outcome": "TiF leaves", "after_fs": 187, "steps_calculated": 98, "highest_rise_of_the_group's_centre_Å": 6.11, "kinetic_energy_along_the_normal_eV": 1.98, "binding_that_remains_eV": 0.23, "spare_eV": 1.76, "gained_by_changes_of_spin_state_eV": 0.02, "drift_of_the_total_energy_%_of_the_kick": -0.1}, {"kick_eV": 13.51, "outcome": "TiF leaves", "after_fs": 148, "steps_calculated": 86, "highest_rise_of_the_group's_centre_Å": 5.88, "kinetic_energy_along_the_normal_eV": 3.55, "binding_that_remains_eV": 0.25, "spare_eV": 3.24, "gained_by_changes_of_spin_state_eV": 0.18, "drift_of_the_total_energy_%_of_the_kick": 0.6}], "the_slowest_flight_that_left": {"about": "In r²SCAN, after the kick of 11.57 eV. The rise, the kinetic energy and the pull are along the normal, for the centre of mass of the kicked atoms with any ligands that hung on them, less any that have broken away. Their moment is that within the PAW spheres, which hold only part of it.", "columns": ["fs", "rise_Å", "kinetic_energy_eV", "the_cell's_potential_energy_eV", "pull_back_eV_per_Å", "moment_μB"], "rows": [[9.2, 0.52, 10.1, 1.44, 3.94, 0.79], [19.49, 1.05, 8.16, 3.13, 4.12, 1.24], [31.17, 1.57, 5.87, 4.72, 4.14, 1.58], [43.66, 2.04, 4.23, 5.73, 2.57, 1.59], [58.7, 2.53, 3.29, 6.86, 1.26, 1.7], [75.74, 3.04, 2.8, 7.65, 0.76, 1.97], [93.75, 3.53, 2.4, 7.74, 0.72, 1.97], [114.03, 4.04, 2.04, 7.69, 0.6, 1.82], [135.34, 4.54, 1.76, 7.96, 0.46, 2.01], [158.21, 5.03, 1.52, 7.69, 0.42, 1.96], [181.79, 5.51, 1.33, 7.62, 0.29, 1.95], [209.16, 6.03, 1.2, 8.28, 0.14, 2.04]], "hardest_pull_eV_per_Å": 4.55, "at_a_rise_of_Å": 1.31, "as_TiF_comes_clear": {"angle_from_the_normal_deg": 36, "kinetic_energy_of_its_sideways_motion_eV": 0.62, "kinetic_energy_of_its_rotation_and_vibration_eV": 0.48, "kinetic_energy_of_the_slab_eV": 0.82, "largest_move_of_an_atom_of_the_slab_Å": 0.65}}, "tests_of_the_method": {"The frozen removal energy in r²SCAN on a shifted 4×4 mesh": {"eV": 9.6, "difference_eV": 0.16, "difference_%": 1.7}}, "structure": {"about": "In Å, with atoms counted from 0.", "cell": [[8.449, 0.0, 0.0], [0.0, 8.449, 0.0], [0.0, 0.0, 22.5]], "symbols": ["Ti", "Ti", "Ti", "Ti", "Ti", "Ti", "Ti", "Ti", "N", "N", "N", "N", "N", "N", "N", "N", "Ti", "Ti", "Ti", "Ti", "Ti", "Ti", "Ti", "Ti", "N", "N", "N", "N", "N", "N", "N", "N", "Ti", "Ti", "Ti", "Ti", "Ti", "Ti", "Ti", "Ti", "N", "N", "N", "N", "N", "N", "N", "N", "Ti", "Ti", "Ti", "Ti", "Ti", "Ti", "Ti", "Ti", "N", "N", "N", "N", "N", "N", "F", "F", "F", "F", "F", "F"], "positions": [[2.112, 4.224, 2.0], [4.224, 6.336, 2.0], [2.112, 0.0, 2.0], [4.224, 2.112, 2.0], [6.336, 4.224, 2.0], [0.0, 6.336, 2.0], [6.336, 0.0, 2.0], [0.0, 2.112, 2.0], [4.224, 4.224, 2.0], [6.336, 6.336, 2.0], [4.224, 0.0, 2.0], [6.336, 2.112, 2.0], [0.0, 4.224, 2.0], [2.112, 6.336, 2.0], [0.0, 0.0, 2.0], [2.112, 2.112, 2.0], [4.224, 4.224, 4.112], [6.336, 6.336, 4.112], [4.224, 0.0, 4.112], [6.336, 2.112, 4.112], [0.0, 4.224, 4.112], [2.112, 6.336, 4.112], [0.0, 0.0, 4.112], [2.112, 2.112, 4.112], [6.336, 4.224, 4.112], [0.0, 6.336, 4.112], [6.336, 0.0, 4.112], [0.0, 2.112, 4.112], [2.112, 4.224, 4.112], [4.224, 6.336, 4.112], [2.112, 0.0, 4.112], [4.224, 2.112, 4.112], [6.263, 4.216, 6.108], [-0.026, 6.338, 6.265], [6.311, 0.009, 6.363], [-0.016, 2.113, 6.303], [2.208, 4.218, 6.287], [4.242, 6.262, 6.299], [2.134, 0.006, 6.281], [4.238, 2.17, 6.115], [-0.009, 4.228, 6.274], [2.114, 6.332, 6.258], [0.005, -0.002, 6.274], [2.136, 2.111, 6.272], [4.241, 4.211, 6.211], [6.337, 6.312, 6.301], [4.208, 0.014, 6.305], [6.314, 2.133, 6.317], [0.105, 4.274, 8.265], [2.122, 6.298, 8.266], [0.038, -0.035, 8.406], [1.955, 2.143, 8.289], [6.34, -0.003, 10.335], [6.3, 6.464, 8.429], [4.126, -0.13, 8.428], [6.504, 2.021, 8.423], [2.129, 0.007, 8.423], [0.005, 6.284, 8.411], [6.304, 0.03, 8.384], [0.007, 2.145, 8.466], [2.007, 4.199, 8.367], [4.208, 6.428, 8.342], [4.222, 2.087, 8.365], [6.295, -1.964, 10.505], [4.374, 0.095, 10.468], [6.29, 1.988, 10.455], [-2.091, 4.196, 8.404], [8.268, -0.004, 10.536]], "held_atoms": [0, 1, 2, 3, 4, 5, 6, 7, 8, 9, 10, 11, 12, 13, 14, 15, 16, 17, 18, 19, 20, 21, 22, 23, 24, 25, 26, 27, 28, 29, 30, 31], "kicked_atoms": [51, 62], "direction_of_the_kick": [0, 0, 1], "moves_of_over_0.2_Å_by_the_end_of_the_trial_at_11.57_eV": {"Ti 51": [-1.15, -0.08, 6.06], "Ti 52": [-0.07, 0.37, -0.04], "N 59": [-0.09, -0.01, -0.22], "F 62": [-4.31, 0.56, 7.25], "F 63": [-0.13, 0.32, 0.0], "F 65": [0.05, 0.31, -0.17], "F 67": [-0.22, 0.37, 0.49]}}, "run_times": ["r²SCAN relaxation in VASP (68 atoms): 1,136 s on 32 vCPUs (Intel Xeon).", "single point in VASP (r²SCAN), 7 runs (66 to 68 atoms): 193 to 1,026 s each on 32 vCPUs (AMD EPYC, Intel Xeon).", "single points of a free atom or molecule in VASP, in several spin states (r²SCAN), 4 runs (2 atoms): 246 to 487 s each on 16 vCPUs (AMD EPYC, Intel Xeon).", "a leg of a r²SCAN trajectory in VASP, 21 runs (68 atoms): 3,490 to 10,048 s each on 32 vCPUs (AMD EPYC, Intel Xeon).", "single points in VASP (r²SCAN, r²SCAN+rVV10, PBEsol, RPBE), 2 runs (66 to 68 atoms): 248 to 320 s each on 32 vCPUs (AMD EPYC, Intel Xeon).", "single points of a free atom or molecule in VASP, in several spin states (r²SCAN, r²SCAN+rVV10, PBEsol, RPBE) (2 atoms): 258 s on 16 vCPUs (AMD EPYC).", "r²SCAN single point in VASP, with Bader's charges by critic2 (68 atoms): 226 s on 32 vCPUs (AMD EPYC)."]}